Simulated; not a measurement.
{"formula": "K2NpSnBr8", "space_group": "P2/m", "property": "Mössbauer parameters", "of": {"nucleus": "237Np"}, "method": {"name": "r²SCAN", "program": "dft", "known_error": "In our tests its isomer shifts missed 6 measured ones by 6 mm/s on average, of a range of 92."}, "notes": ["The parameters are for atoms at rest. They are calculated with harder PAW data than usual. Velocities are for the γ ray of 59.54 keV. They are calculated without the U, on the structure and in the magnetic order that r²SCAN+U gave. The coupling is eQVzz, for the ground level's tabulated quadrupole moment Q of +3886 mb (Stone, IAEA, INDC(NDS)-0833, 2021).", "The isomer shift is against NpAl₂, from the density at the nucleus by a straight line that is fitted to the measured shifts of 6 sites. So few sites, of which only one is in a metal, make the known error itself unsure. The one of Np(VI) was missed by 16 mm/s when it was left out of the fit. We haven't compared this nucleus's calculated couplings with measured ones.", "Spin–orbit coupling is left out, which can move the gradients at and beside Np and Sn. In our tests it moved some heavy elements' by next to nothing, and Bi's in Bi₂Se₃ by over half.", "The gradients are those of the magnetic state, whose order, uneven filling of the orbitals or slight distortion can give a site a gradient or an asymmetry that the structure's symmetry forbids.", "The remaining notes are on the crystal's structure and ground state.", "The ground state's moments on neptunium are the spins alone, without the orbital moments that spin–orbit coupling brings. The real moments on neptunium, and their order, may be quite different, or they may vanish.", "r²SCAN+U can choose the wrong magnetic order, or give one to a crystal that really has none."], "caution": "The crystal's structure or ground state is in some doubt; see the notes after the results.", "structure": {"cell": {"a": 6.833, "b": 9.016, "c": 7.565, "beta": 91.71}, "sites": [["K", "2i", 0, 0.2539, 0], ["Np", "1g", 0.5, 0, 0.5], ["Sn", "1h", 0.5, 0.5, 0.5], ["Br", "2m", 0.2809, 0, 0.188], ["Br", "2n", 0.2634, 0.5, 0.184], ["Br", "4o", 0.2687, 0.2284, 0.6306]], "relaxed_in": "r²SCAN+U (U = 1 eV on Np)", "starting_structure": "a calculated one from the Alexandria database"}, "values": {"sites": {"Np": {"isomer_shift_mm_per_s": -1, "quadrupole_coupling_mm_per_s": null}}}, "ground_state": {"method": "r²SCAN+U", "program": "dft", "energy_above_hull_meV_per_atom": 94, "magnetic_order": "ferromagnetic", "kind_of_order_is_decided_in_this_method": false}, "notes_on_the_results": {"notes": ["At Np the calculation gives a quadrupole coupling eQVzz of +24.35 mm/s, from Vzz = +12.4 at 89° to its shortest bond (to Br) and η = 0.06, with Vzz in 10²¹ V/m².", "No quadrupole coupling is given as a value, since the f shell may be partly filled, and this calculation can't be relied on for which of its orbitals are filled.", "No hyperfine field is given, since at Np it usually comes mostly from the 5f electrons' orbital moment, which needs spin–orbit coupling.", "The remaining notes are on the crystal's structure and ground state.", "The magnetic order is undecided, since the lowest states are too close to rank with confidence.", "The electrons with a U may settle in several states, and this is the lowest that a search found in this cell."]}, "run_times": {"this_property": ["r²SCAN single point (12 atoms, 24 k-points, spin-polarised): 63 s on 4 vCPUs (Intel Xeon).", "r²SCAN single point (12 atoms, 90 k-points, spin-polarised): 1.9 min on 16 vCPUs (Intel Xeon).", "r²SCAN single point with electric field gradients (12 atoms, 90 k-points, spin-polarised, 800 eV cutoff): 1.9 min on 16 vCPUs (Intel Xeon).", "Together these used 66 vCPU-minutes."]}}